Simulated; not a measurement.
{"film": "amorphous In–Ga–Zn oxide (In:Ga:Zn = 2:1:3)", "defect": "two H in an oxygen vacancy", "method": "Plane-wave PAW DFT in VASP 6.6.1, with the potentials In_d, Ga_d_GW, Zn, O and H, at 450 eV, in a periodic amorphous cell of about 72 metal atoms, made self-consistent at the one k-point (¼, ¼, ¼). Each run begins with a rough one in PBEsol, which in a charged cell gives a BRMIX warning, as it starts from neutral atoms. Every run is a single point at a structure that r²SCAN relaxed in our DFT code, in a cell that a learned potential had quenched. A defect's structure is a minimum from a search about one site. It needn't be the lowest there, nor its charge the stable one. The cell has one defect for about 100 O, and a uniform background cancels any charge. Its O are matched to the perfect film's by the least movement, which also names any vacant site, and a distance from the defect is from the nearest of that site and its H. r²SCAN and LAK are meta-GGAs, and HSE06 is a screened hybrid. A shift is a core electron's binding energy, as XPS sees it, less its element's mean in the perfect cell. An initial-state shift has no hole, and is that of the depth of r²SCAN's 1s level, for the metals too. A shift with the hole comes from the cost in total energy of taking an electron from one atom's O 1s, In 3d, Ga 2p or Zn 2p shell and out of the cell, while the valence electrons relax, without spin, and the atoms and the other core electrons are held. That cost less the 1s level's depth is set against its mean over eight O, or two atoms of that metal, drawn at random from the perfect cell, and the difference is added to the initial-state shift. A defect's cell is aligned with the perfect one on the levels of the half of the atoms that lie furthest from the defect. The atoms described are any hydroxyl's O, the nearest metal to any H on metal and, where electrons are trapped, the nearby metal or pair of metals whose spheres gain most s electrons in r²SCAN. Beside an H, those must also match the metals that hold the electrons in our DFT code. If that leaves no O or no metal, the most changed one is added, which is that within 4 Å whose 1s level the defect moves most, up or down. In, Ga and Zn count as bonded to O within 2.65, 2.35 and 2.5 Å, and to H within 2.45, 2.2 and 2.25, and H to O within 1.3.", "film's_making": "The film is modelled by 7 cubic, periodic and stoichiometric cells of 162 atoms, with no surface and no hydrogen of their own. A learned potential cooled each from a melt, at 10 K/ps from 1,900 to 700 K, at no pressure. 3 more of this film's cells were dropped for beginning to crystallise. r²SCAN relaxed the cells to zero pressure, though a cube keeps a shear stress of about 1 GPa, and aged them: it put a vacancy (neutral, and +2) or a proton at each O, or a hydride beside each metal atom, relaxed, undid that and relaxed again, and kept any form that was over 0.04 eV lower with no O–O or metal–metal bond. A wider search can still find lower ones. A sputtered or ALD film isn't made so, and its structure may differ.", "known_errors": "An initial-state shift can have the wrong sign beside a defect: in our first 450 or so defects, r²SCAN's hole added 0.4 to 1.0 eV at a hydroxyl, and took 0.3 to 1.0 eV from a metal with trapped electrons, 0.2 ± 0.1 from a hydride's metal and 0.1 ± 0.2 from an O beside a vacancy. Beside a charged defect that was alone, with no free carriers, the shifts would be roughly 0.2 eV higher for each positive charge and lower for each negative one, which can be 100% of them, and that isn't added. The few drawn atoms leave the zero of the shifts with a hole unsure by about 0.04 eV, or 8% of a shift of 0.5 eV. In five defects' cells, a cutoff of 600 eV or four k-points moved r²SCAN's shifts by at most 0.01 eV, or 2% of their mean size. Between gases, such shifts were within about 5% of those of PySCF with all electrons, though each metal had only two or three gases. No larger cell was tried, and no second code has repeated a film.", "lab_check": "Against hydroxyls' measured O 1s shifts in eight crystalline hydroxides and oxyhydroxides, r²SCAN's were 14% (0.16 eV) off on average, mostly too small, which passes our bar of 25%. LAK's and HSE06's were 12% off. In amorphous InGaZnO₄, ZnGa₂O₄ and ZnAl₂O₄, seven separations of O 1s from a metal's line, less the same in that metal's own oxide, were 92% (0.23 eV) off in r²SCAN, which misses that bar, though the sources themselves scatter by 0.1 to 0.3 eV. The shifts of metal–metal bonds in GaSe and InSe had the right sign and were 33% too small, but are too few for a test. No shift at a vacancy or a hydride was checked.", "series": "XPS shifts: pairs of H in oxygen vacancies in amorphous In–Ga–Zn oxide (In:Ga:Zn = 2:1:3)", "cell": {"name": "cell 1, site 143", "atoms_with_no_defect": "In24 Ga12 Zn36 O90", "side_Å": 12.56, "film's_density_g/cm³": 6.06}, "charge": "+2", "hydrogen_is": "one H on metal and a hydroxyl", "metals_about_the_vacant_site_in_the_perfect_film": "InZn2", "atoms_within_4_Å_of_the_defect_or_described_below,_by_their_numbers_in_this_cell,_xyz_in_Å": "the vacant site: -0.29 -0.02 0.17; H 161: 0.00 0.00 0.00; H 162: -0.58 -0.44 2.65; O 159: 0.18 -1.10 2.62; O 114: -1.79 0.44 2.97; Zn 37: 1.41 -0.62 -0.39; In 17: -1.71 0.72 -1.41; Zn 70: 1.08 0.90 3.40; Zn 50: -0.08 -2.28 1.05; In 11: -2.82 -1.41 2.93; In 2: 0.26 -2.20 4.47; O 107: -1.79 -1.47 4.87; O 126: -2.06 -2.47 1.32; O 160: 0.00 1.62 -2.36; O 72: -1.70 -1.27 -2.00; O 108: 0.55 0.40 5.15; O 75: 0.29 2.34 2.41; In 22: -1.92 2.07 1.75; In 14: -1.57 0.76 5.21; O 85: 2.03 -2.12 0.71; O 122: -2.03 2.42 -0.29; O 99: 0.00 -3.20 -0.59; O 83: 2.78 -0.41 -1.67; O 103: 2.68 0.34 2.58; Zn 64: 1.71 2.78 1.15; Ga 33: 2.76 -1.47 2.25; Zn 46: -0.27 -2.58 -2.39; O 113: -3.81 -0.23 -0.28; In 0: -3.04 -2.25 -0.66; O 101: 2.27 -2.43 3.74; O 79: 0.78 -1.20 -3.43; O 158: -0.09 -4.09 3.36; In 8: 1.85 0.85 -3.23; O 143: 0.76 3.91 -0.15", "about_this_form": ["The perfect film here is a lower form of the cell, to which the search for this defect led, though the drawn atoms are the first form's."], "atoms": [{"line": "O 1s of atom 159", "is": "a hydroxyl's O", "neighbours_(and_how_many_O_each_metal_has)": "Zn at 1.98 Å (4 O), In at 2.16 Å (5 O), Zn at 2.33 Å (4 O); H at 1.014 Å", "from_the_defect_Å": 1.01, "in_the_perfect_film": "Zn at 1.95 Å (5 O), Zn at 2.01 Å (5 O), In at 2.06 Å (5 O), In at 2.39 Å (6 O)", "moved_from_there_Å": 0.32, "initial-state_shift_in_r²SCAN_eV": 0.63, "of_which_the_change_from_the_perfect_film_eV": 1.24, "shift_with_the_hole_eV": {"r²SCAN": 1.14, "LAK": 1.25, "HSE06": 1.17}}, {"line": "Zn 2p of atom 37", "is": "the nearest metal to an H on metal", "neighbours": "O at 1.88 and 1.96 Å; H at 1.59 Å; nearest metal Zn at 2.66 Å", "from_the_defect_Å": 1.59, "in_the_perfect_film": "O at 1.87, 1.88 and 2.00 Å; nearest metal Zn at 2.61 Å", "moved_from_there_Å": 0.21, "initial-state_shift_in_r²SCAN_eV": 1.58, "of_which_the_change_from_the_perfect_film_eV": 0.64, "shift_with_the_hole_eV": {"r²SCAN": 1.22, "LAK": 1.25, "HSE06": 1.25}}], "other_atoms_within_4_Å": {"columns": "the atom (and its neighbours), its distance from the defect in Å, its initial-state shift in r²SCAN, and the change in that from the perfect film, in eV", "rows": ["O 114 (In3, was In3Zn) 1.52 0.26 0.72", "In 17 (5 O and 1 H, was 6 O) 2.25 0.64 0.61", "Zn 70 (4 O, was 5 O) 2.26 0.09 0.86", "Zn 50 (4 O, was 5 O) 2.44 0.42 0.97", "In 11 (5 O, was 6 O) 2.45 0.32 0.43", "In 2 (5 O) 2.67 0.57 0.36", "O 107 (In4) 2.73 0.52 0.44", "O 126 (In3Zn) 2.84 0.43 0.43", "O 160 (In3Zn) 2.86 0.34 0.10", "O 72 (In3Zn) 2.87 0.24 0.30", "O 108 (InZn2) 2.87 0.07 0.56", "O 75 (InZn3) 2.92 0.26 0.36", "In 22 (5 O) 2.98 0.45 0.31", "In 14 (6 O) 3.00 0.19 0.35", "O 85 (GaZn3) 3.02 0.32 0.43", "O 122 (In2Zn) 3.03 0.49 0.32", "O 99 (InZn3) 3.25 -0.60 0.17", "O 83 (In2Zn2) 3.27 0.48 0.03", "O 103 (InGaZn) 3.36 0.10 0.33", "Zn 64 (4 O) 3.46 0.05 0.10", "Ga 33 (4 O) 3.52 -0.11 0.19", "Zn 46 (4 O) 3.53 0.21 0.15", "O 113 (In3Ga) 3.55 0.52 0.22", "In 0 (6 O) 3.63 0.06 0.16", "O 101 (InGa2) 3.65 0.23 0.11", "O 79 (InZn3) 3.72 0.20 0.10", "O 158 (In3Zn) 3.75 0.26 0.20", "In 8 (6 O) 3.82 0.07 0.07", "O 143 (InZn3) 3.99 -0.01 0.08"]}, "initial-state_shifts_in_r²SCAN_of_the_cell's_88_O_other_than_a_hydroxyl's": {"mean_change_from_the_perfect_film_of_the_17_within_4_Å_eV": 0.29, "greatest_eV": {"here": 0.7, "at_the_same_sites_in_the_perfect_film": 0.65}, "number_over_+0.8_eV": {"here": 0, "at_the_same_sites_in_the_perfect_film": 0}}, "rough_addition_to_the_shifts_beside_the_defect_if_it_were_alone,_with_no_background_or_free_carriers,_as_a_point_charge_in_the_film's_calculated_static_permittivity_eV": 0.37, "mean_seconds_for_one_hole_on_16_vCPUs,_with_the_last_two_starting_from_r²SCAN's_orbitals": {"the start in PBEsol": 148, "r²SCAN": 241, "LAK": 294, "HSE06": 2130}, "run_times": ["r²SCAN ground state, with core levels and field gradients, in VASP, 2 runs (162 to 163 atoms): 559 to 643 s each on 16 vCPUs (AMD EPYC).", "single points with a core hole in r²SCAN, then LAK, then HSE06, in VASP, 2 runs (163 atoms): 2,551 to 3,076 s each on 16 vCPUs (AMD EPYC).", "LAK ground state, with core levels and field gradients, in VASP (163 atoms): 799 s on 16 vCPUs (AMD EPYC).", "HSE06 ground state, with core levels and field gradients, in VASP (163 atoms): 3,984 s on 16 vCPUs (AMD EPYC)."]}